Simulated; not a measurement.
{"formula": "HfZr2NiIr2Ga3", "space_group": "Amm2", "property": "surface energy and work function", "of": {"face": "(0 1 1)", "terminations": ["half a plane of Ga, with ZrNiGa at 1.64 Å, Ga at 3.27 Å, Ir at 3.73 Å and Hf at 4.08 Å beneath it as cut", "half a plane of Ga, with Ir at 0.47 Å and Zr at 0.82 Å beneath it as cut"]}, "method": {"name": "r²SCAN on a slab", "program": "dft", "known_error": "In our r²SCAN tests, work functions were 0.2 eV too low on average and up to 0.7 (37 faces of 16 crystals), and five elements' mean surface energies within 21% of measurement; compounds' are untested."}, "notes": ["The slab has no spin, so any moment that Ni would take up at the face is left out.", "The surface stress is rough: in our test on one face of a metal, it went from 0.8 to 1.9 N/m with the mesh and the thickness.", "The cut leaves half of one plane on each side, and a face that ends in a whole plane can have very different values.", "The cut breaks 16.9 Zr–Ga (2.98 to 2.99 Å), 8.5 Ir–Ga (2.71 to 2.73 Å), 8.5 Zr–Ir (2.78 Å), 4.2 Hf–Ga (3.02 Å), 4.2 Ni–Ga (2.50 Å) and 4.2 Zr–Ni (2.83 Å) bonds per nm², for the two new faces together.", "The slab's two sides differ, so its energy and stress are their means, and any pair of numbers is in the order of the terminations.", "The slab is bare and stoichiometric. A learned potential (PET-OMat) chose its cut and starting positions, from which r²SCAN relaxed it, with its middle held. A reconstruction may have been missed, and no other thickness was tried.", "The values leave out spin–orbit coupling."], "values": {"mean_surface_energy_J_per_m2": 2.14, "work_function_eV": [4.29, 4.31], "mean_tensile_surface_stress_averaged_over_directions_N_per_m": 0.9, "outer_atoms_move_out_from_slab_middle_A": [{"Ga": -0.48}, {"Ga": 0.07}]}, "structure": {"cell": {"a": 3.265, "b": 12.52, "c": 7.257}, "sites": [["Hf", "2a", 0, 0, 0], ["Zr", "4d", 0, 0.1955, 0.4146], ["Ni", "2a", 0, 0, 0.611], ["Ir", "4e", 0.5, 0.1654, 0.1093], ["Ga", "2b", 0.5, 0, 0.3497], ["Ga", "4e", 0.5, 0.1301, 0.741]], "relaxed_in": "r²SCAN", "starting_structure": "a calculated one from the Open Quantum Materials Database", "slab": {"atoms": 36, "thickness_A": 12.6, "surface_cell": {"a": 3.26, "b": 14.47, "gamma": 90.0}}}, "ground_state": {"method": "r²SCAN", "program": "dft", "energy_above_hull_meV_per_atom": 1, "magnetic_order": "none"}, "notes_on_the_results": {"notes": ["Another cut of this face gives 2.18 J/m², as the mean of its two sides."]}, "run_times": {"this_property": ["The learned potential PET-OMat, first guess at the structure, which DFT may not use (9 atoms): 11 s on 4 vCPUs (AMD EPYC).", "The learned potential PET-OMat, screening and relaxations of candidate slabs, 3 runs (at most 112 atoms): from 41 s (1 face) to 3.1 min (12 faces) on 16 vCPUs (Intel Xeon), summing to 4.7 min.", "r²SCAN relaxation in a fixed cell, 4 runs (cell with vacuum): from 43 s (18 atoms, 60 k-points, 5 steps) to 3.9 min (45 atoms, 25 k-points, 7 steps) on 16 vCPUs (Intel Xeon), summing to 7.9 min.", "r²SCAN single point, 8 runs: from 21 s (9 atoms, 1,496 k-points) to 2.3 min (45 atoms, 49 k-points, cell with vacuum) on 16 vCPUs, summing to 10 min.", "Together these used 6.0 vCPU-hours.", "These runs were for 4 cuts of its faces together."]}}